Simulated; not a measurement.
{"formula": "CuInGa4Te8", "space_group": "P-42m", "property": "orbital make-up of the electronic states", "method": {"name": "r²SCAN+rVV10, with Löwdin's projections of the states", "program": "our DFT code", "known_error": "In our tests on 61 crystals, our DFT code and VASP agreed within 0.05 eV on a centre and 1 point on a share nine times in ten, but another choice of orbitals often changes a share by 10 to 60% of itself, and typically moves a centre by 0.1 eV, or by 0.3 for an early metal's d and 0.7 for a metal's p."}, "notes": ["Our DFT code projects the states on free atoms' orbitals, made orthogonal by Löwdin's method, and our own script averages over energy, so counts and shares are approximate.", "A shell's centre is the mean energy of the middle 80% of its filled states, over all its element's atoms, and its marks are the means around their 10% and 90% points. Its count includes its share of the bonds, so a formally empty shell has one too.", "Energies are from the valence-band top, and states are counted down to −12 eV, or −17 for In 5s, In 5p, Ga 4s, Ga 4p, Te 5s and Te 5p. A shell may have gaps between its marks, so its centre is a mean and needn't be a level. Weight in a distant band can pull a mark far out, and the centre too.", "The shares of the highest filled and the lowest empty state are means over any states that are degenerate with them. Those within 0.3 eV can differ, since a flatter band nearby can outweigh that state.", "The rest of the states lies in shells that aren't named, such as most elements' outer s, or in no orbital, as between the atoms. Most metals' empty p shells aren't projected on, so their neighbours' counts and shares take in part of that weight.", "These states are calculated without spin–orbit coupling, which would split In 5p and Te 5p.", "The remaining notes are on the crystal's structure and ground state.", "r²SCAN+rVV10 puts Cu's and Ag's filled d levels too high, so such a compound's gap is typically 0.6 to 1.1 eV too narrow, and can close.", "With spin–orbit coupling a gap in r²SCAN+rVV10 is usually too narrow, so it needn't be nearer the real one than the gap without."], "values": {"filled_shells": {"Cu 3d": {"electrons_per_atom": 9.8, "centre_eV": -1.97, "lower_mark_eV": -3.0, "upper_mark_eV": -0.7}, "In 5s": {"electrons_per_atom": 1.1, "centre_eV": -6.6, "lower_mark_eV": -11.8, "upper_mark_eV": -3.8}, "In 5p": {"electrons_per_atom": 1.8, "centre_eV": null, "lower_mark_eV": null, "upper_mark_eV": -1.7}, "Ga 4s": {"electrons_per_atom": 1.2, "centre_eV": -7.27, "lower_mark_eV": -12.1, "upper_mark_eV": -4.2}, "Ga 4p": {"electrons_per_atom": 1.9, "centre_eV": null, "lower_mark_eV": null, "upper_mark_eV": -1.8}, "Te 5s": {"electrons_per_atom": 1.7, "centre_eV": -11.35, "lower_mark_eV": -12.4, "upper_mark_eV": -6.7}, "Te 5p": {"electrons_per_atom": 4.3, "centre_eV": -2.9, "lower_mark_eV": -5.9, "upper_mark_eV": -0.9}}, "shares_within_0.3_eV_of_the_valence_band_top_percent": {"Te 5p": 74, "Cu 3d": 19, "Ga 4p": 3, "Ga 4s": 1, "Te 5s": 1, "the rest": 2}, "shares_within_0.3_eV_of_the_conduction_band_bottom_percent": {"Te 5p": 42, "Ga 4s": 33, "Te 5s": 6, "Ga 4p": 6, "Cu 3d": 3, "In 5p": 2, "In 5s": 1, "the rest": 7}, "shares_of_the_highest_filled_state_percent": {"Te 5p": 79, "Cu 3d": 16, "Ga 4p": 4, "the rest": 2}, "shares_of_the_lowest_empty_state_percent": {"Te 5p": 42, "Ga 4s": 32, "Te 5s": 8, "Ga 4p": 6, "Cu 3d": 5, "In 5p": 4, "the rest": 4}}, "structure": {"cell": {"a": 5.932, "c": 12.141}, "sites": [["Cu", "1a", 0, 0, 0], ["In", "1b", 0.5, 0.5, 0.5], ["Ga", "4m", 0, 0.5, 0.2377], ["Te", "4n", 0.2207, 0.2207, 0.3743], ["Te", "4n", 0.2622, 0.2622, 0.8902]], "relaxed_in": "r²SCAN+rVV10", "starting_structure": "a calculated one, made by putting other elements into a structure from the Materials Project or the Crystallography Open Database and relaxing it with the learned potential PET-OMat"}, "ground_state": {"method": "r²SCAN+rVV10", "program": "our DFT code", "energy_above_hull_meV_per_atom": 11, "magnetic_order": "none"}, "notes_on_the_results": {"notes": ["Part of In 5p lies far down, among the s bands, which pull its lower mark down to −11.9 eV, and can pull its centre too, which comes out at −4.96 eV, so neither is given as a value.", "Part of Ga 4p lies far down, among the s bands, which pull its lower mark down to −11.6 eV, and can pull its centre too, which comes out at −4.98 eV, so neither is given as a value."]}, "run_times": {"this_property": ["Our DFT code, r²SCAN+rVV10 single point with density of states (14 atoms, 75 k-points, 500-point k-mesh for the density of states): 57 s on 16 vCPUs (AMD EPYC)."]}}